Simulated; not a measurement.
{"formula": "La12MgNi5", "space_group": "Immm", "property": "orbital make-up of the electronic states", "method": {"name": "r²SCAN, with Löwdin's projections of the states", "program": "our DFT code", "known_error": "In our tests on 61 crystals, our DFT code and VASP agreed within 0.05 eV on a centre and 1 point on a share nine times in ten, but another choice of orbitals often changes a share by 10 to 60% of itself, and typically moves a centre by 0.1 eV, or by 0.3 for an early metal's d and 0.7 for a metal's p."}, "notes": ["Our DFT code projects the states on free atoms' orbitals, made orthogonal by Löwdin's method, and our own script averages over energy, so counts and shares are approximate.", "A shell's centre is the mean energy of the middle 80% of its filled states, over all its element's atoms, and its marks are the means around their 10% and 90% points. Its count includes its share of the bonds, so a formally empty shell has one too.", "Energies are from the Fermi level, and states are counted down to −12 eV, or −17 for La 5d. A shell may have gaps between its marks, so its centre is a mean and needn't be a level. Weight in a distant band can pull a mark far out, and the centre too.", "Densities of states are of both spins, and are converged to about 5%, except beside narrow peaks and in dips. Those at the Fermi level are averaged over about 0.1 eV, so beside a steep edge they take in its tail.", "The rest of the states lies in shells that aren't named, such as most elements' outer s, or in no orbital, as between the atoms. Most metals' empty p shells aren't projected on, so their neighbours' counts and shares take in part of that weight.", "The d shell of La is wide enough to take in part of the neighbours' states, so its weight in the filled states and at the Fermi level can be too high.", "The f shell of La is empty in the free atom, so its count is mixed in from other states, and its weight in the filled states and at the Fermi level depends much on the projection."], "structure": {"cell": {"a": 9.848, "b": 10.206, "c": 10.489}, "sites": [["La", "8l", 0, 0.1885, 0.3048], ["La", "8m", 0.3118, 0, 0.1739], ["La", "8n", 0.1938, 0.3263, 0], ["Mg", "2a", 0, 0, 0], ["Ni", "2c", 0.5, 0.5, 0], ["Ni", "4h", 0, 0.3679, 0.5], ["Ni", "4j", 0.5, 0, 0.3715]], "relaxed_in": "r²SCAN", "starting_structure": "a calculated one from the Alexandria database"}, "values": {"filled_shells": {"La 5d": {"electrons_per_atom": 2.3, "centre_eV": -1.43, "lower_mark_eV": -3.0, "upper_mark_eV": -0.2}, "La 4f": {"electrons_per_atom": 0.1, "centre_eV": -1.35, "lower_mark_eV": -2.7, "upper_mark_eV": -0.2}, "Ni 3d": {"electrons_per_atom": 8.8, "centre_eV": -2.14, "lower_mark_eV": -2.7, "upper_mark_eV": -1.5}}, "states_at_the_fermi_level_per_eV_per_atom": 0.91, "mean_states_per_eV_per_atom_in_ranges_from_the_fermi_level": {"−1.5 to 0 eV": 0.94, "−0.3 to 0 eV": 0.9, "0 to 0.3 eV": 0.95, "0 to 1.5 eV": 1.38}, "shares_at_the_fermi_level_percent": {"La 5d": 69, "Ni 3d": 7, "La 4f": 7, "the rest": 17}, "states_at_the_fermi_level_per_eV_per_atom_of_its_element": {"La 5d": 0.94, "La 4f": 0.094, "Ni 3d": 0.23}}, "ground_state": {"method": "r²SCAN", "program": "our DFT code", "energy_above_hull_meV_per_atom": 5, "magnetic_order": "none"}, "notes_on_the_results": {"notes": ["Within 1.5 eV of the Fermi level the density of states, per eV and atom and averaged over about 0.1 eV, is highest (1.99) at the upper end of that range. Within 1.5 eV of the Fermi level it is lowest (0.84) at −1.45 eV."]}, "run_times": {"this_property": ["Our DFT code, r²SCAN single point with density of states (18 atoms, 5×5×5 k-mesh, 10×10×10 k-mesh for the density of states): 3.4 min on 16 vCPUs (Intel Xeon)."]}}